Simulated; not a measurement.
{"formula": "KGaHfCl6", "space_group": "P-31c", "property": "band gap", "method": {"name": "HSE06, without phonons or spin–orbit coupling, but for the values that name the coupling", "program": "dft", "known_error": "In our tests on 31 oxides and halides of Zn, Cd, Ga, In, Ge, Sn or Sb, HSE06's gap was nearly always narrower than the measured one, by 0.55 eV on average."}, "notes": ["The change that spin–orbit coupling makes to the gap is from HSE06 made self-consistent with it."], "values": {"band_gap_eV": 3.95, "gap_type": "indirect", "valence_top_at": "Γ", "conduction_bottom_at": "M", "least_direct_gap_eV": 4.12, "least_direct_gap_at": "Γ", "band_gap_with_spin_orbit_eV": 3.93, "least_direct_gap_with_spin_orbit_eV": 4.08}, "structure": {"cell": {"a": 7.356, "c": 11.229}, "sites": [["K", "2c", "1/3", "2/3", 0.25], ["Ga", "2b", 0, 0, 0], ["Hf", "2d", "2/3", "1/3", 0.25], ["Cl", "12i", 0.0642, 0.3901, 0.624]], "relaxed_in": "r²SCAN+rVV10", "starting_structure": "a calculated one from the Alexandria database"}, "ground_state": {"method": "r²SCAN+rVV10", "program": "dft", "energy_above_hull_meV_per_atom": 72, "band_gap_eV": 3.25, "band_gap_with_spin_orbit_eV": 3.22, "magnetic_order": "none"}, "run_times": {"this_property": ["HSE06 single point with band energies (18 atoms, 12 k-points, bands at 2 k-points): 47 s on 16 vCPUs (Intel Xeon).", "HSE06 single point (18 atoms, 12 k-points): 17 s on 16 vCPUs (Intel Xeon).", "HSE06+SOC single point (18 atoms, 12 k-points): 2.1 min on 16 vCPUs (Intel Xeon).", "Together these used 50 vCPU-minutes."]}}